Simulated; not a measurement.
{"formula": "Tl2Zr3OF12", "space_group": "R-3m", "property": "spin–orbit splittings at the band edges", "method": {"name": "r²SCAN with spin–orbit coupling", "program": "dft", "known_error": "In our tests on 11 semiconductors with no atom heavier than tellurium, r²SCAN's split-off energies were typically 5% under the measured ones (in Carrier and Wei, arXiv:cond-mat/0403409), while its gaps are usually too narrow, and its spin splittings have had only one test against measurement (Sakano et al., arXiv:1205.3005)."}, "notes": ["The bands, and so the gap, were made self-consistent with spin–orbit coupling, with no atom moved.", "The crystal has an inversion, which with time reversal keeps every level twofold, so no band's spins are split.", "Coordinates of k are in the reciprocal axes of the conventional cell.", "The remaining notes are on the crystal's structure and ground state.", "The gap of a halide in r²SCAN is typically 25 to 35% too narrow, by our tests."], "values": {"r²SCAN_gap_without_the_coupling_eV": 4.8, "r²SCAN_gap_with_the_coupling_eV": 4.74, "valence_top_at": "near k = (0.33, 0.33, 0)", "conduction_bottom_at": "Γ", "valence_spin_splitting_meV": 0, "valence_spin_splitting_coefficient_α_eV_Å": 0, "conduction_spin_splitting_meV": 0, "conduction_spin_splitting_coefficient_α_eV_Å": 0}, "structure": {"cell": {"a": 7.742, "c": 29.855}, "sites": [["Tl", "3a", 0, 0, 0], ["Tl", "3b", 0, 0, 0.5], ["Tl", "6c", 0, 0, 0.1387], ["Zr", "18h", 0.1511, 0.8489, 0.2729], ["O", "6c", 0, 0, 0.2878], ["F", "18f", 0.3517, 0, 0], ["F", "18h", 0.1118, 0.8882, 0.5947], ["F", "18h", 0.1435, 0.8565, 0.2062], ["F", "18h", 0.1645, 0.8355, 0.9254]], "relaxed_in": "r²SCAN", "starting_structure": "a measured one from the Crystallography Open Database"}, "ground_state": {"method": "r²SCAN", "program": "dft", "energy_above_hull_meV_per_atom": 0, "magnetic_order": "none"}, "notes_on_the_results": {"notes": ["Without the coupling, neither edge is a threefold level that lies clear of the other bands, so no split-off energy is given."]}, "run_times": {"this_property": ["r²SCAN+SOC single point with band energies (36 atoms, 25 k-points, with a search for the band edges over many further k-points): 29 s on 16 vCPUs (AMD EPYC)."]}}